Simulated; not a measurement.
{"material": "TaB₂ on diamond(001)", "family": "contacts to diamond", "design": {"semiconductor": "diamond", "face": "(001)", "contact": "TaB2", "termination": null}, "name": "TaB₂ on diamond(001)", "semiconductor": "diamond", "semiconductor_face": "(001)", "contact": "TaB2", "contact_structure": "AlB₂ type", "contact_space_group": "P6/mmm", "spin": "none, so any magnetic order is left out", "terminating_element": null, "segregated_element": null, "method": "Periodic cells of alternating semiconductor and contact, each with two interfaces and its own orientation of the contact, which takes the strain. The learned potential PET-MAD chose each cell's endings and arrangement. Our DFT code then relaxed all but the semiconductor's middle in r²SCAN (PAW, 480 eV). A barrier joins r²SCAN's Fermi level to the bulk's HSE06 band edges through the electrostatic potential in that middle, with spin–orbit coupling in the valence edge. It and the interface energy are means of the cell's two interfaces. The interface energy is against the bulk semiconductor and the strained contact, whose strain energy is the learned potential's, at the chemical potentials given, which are in the middle of any range that is left free, and against the pure element for any added atoms. That with no reservoir has each cell at the potentials that favour it least, of those that the two crystals allow. A relaxation has settled once its forces are under 0.12 eV/Å and the next step promises under 0.03 eV, or once they are under 0.35 eV/Å and two steps have gained under 0.03 eV.", "check_against_measurements": {"summary": "This method failed its comparison with measurements on such contacts. Against published hole barriers of 38 contacts on bare or terminated diamond, it was 0.62 eV off (root mean square), and 0.31 eV too high on average. The difference between two contacts or terminations was 0.66 eV off, which ties with the 0.67 eV of predicting none. Compounds and interface energies are unchecked. That comparison came before terminated faces were made to keep their order, and a rerun of most of those cases was no better. The calculated gap is 5.30 eV, against a measured 5.47 (as quoted by Baumann and Nemanich, Journal of Applied Physics 83, 2072, 1998). So these values are this method's, and aren't known to be a real contact's.", "properties": {}}, "notes": ["every interface is clean and at 0 K; the search lets the outer 3 to 4 Å of each crystal mix, which for a reactive metal can take up most or all of the contact, as that may be only 11 Å thick", "the search is short and can miss the lowest arrangement, and the barriers have no image lowering or band bending", "the k-mesh is shifted to leave out the zone's centre, so states at a band's very edge aren't sampled; a negative barrier means that the Fermi level lies in the band, and its size is rough", "VASP supplied the band edges' small steps from the k-mesh to the true extrema, and the spin–orbit shift"], "electron_barrier_eV": 4.19, "hole_barrier_eV": 1.11, "hse06_band_gap_eV": 5.3, "interface_energy_J_per_m2": 3.94, "interface_energy_with_no_reservoir_J_per_m2": 4.55, "values_are": "means over the cells", "cells_without_a_result": 0, "barrier_standard_error_eV": 0.31, "barrier_standard_error_is": "from these cells' scatter", "chemical_potentials_against_the_elements_eV": {"C": 0.0, "Ta": -1.02, "B": -0.51}, "cells": [{"contact_face": "(10-10)", "contact_strains_percent": [3.1, -3.7], "area_angstrom2": 50.7, "formula": "C153B43Ta25", "electron_barrier_eV": 4.51, "hole_barrier_eV": 0.79, "interface_energy_J_per_m2": 4.02, "rough_electron_barriers_at_the_semiconductors_upper_and_lower_faces_from_the_field_in_its_middle_eV": [4.37, 4.64], "k_mesh": [4, 4, 1], "largest_force_eV_per_angstrom": 0.226, "relaxation_settled": true, "thickest_mixed_layer_angstrom": 0.0, "contact_atoms": 68, "contact_atoms_over_3.6_angstrom_from_the_semiconductors": 43, "structure_from_the_learned_potential": {"lattice_angstrom": [[5.035, 5.035, 0.0], [-5.035, 5.035, 0.0], [-2.833, -0.736, 30.686]], "species": ["Ta", "Ta", "Ta", "Ta", "Ta", "B", "B", "B", "B", "B", "B", "B", "B", "B", "B", "Ta", "Ta", "Ta", "Ta", "Ta", "C", "C", "C", "C", "C", "C", "C", "C", "C", "C", "C", "C", "C", "C", "C", "C", "C", "C", "C", "C", "C", "C", "C", "C", "C", "C", "C", "C", "C", "C", "C", "C", "C", "C", "C", "C", "C", "C", "C", "C", "C", "C", "C", "C", "C", "C", "C", "C", "C", "C", "C", "C", "C", "C", "C", "C", "C", "C", "C", "C", "C", "C", "C", "C", "C", "C", "C", "C", "C", "C", "C", "C", "C", "C", "C", "C", "C", "C", "C", "C", "C", "C", "C", "C", "C", "C", "C", "C", "C", "C", "C", "C", "C", "C", "C", "C", "C", "C", "C", "C", "C", "C", "C", "C", "C", "C", "C", "C", "C", "C", "C", "C", "C", "C", "C", "C", "C", "C", "C", "C", "C", "C", "C", "C", "C", "C", "C", "C", "C", "C", "C", "C", "C", "C", "C", "C", "C", "C", "C", "C", "C", "C", "C", "C", "C", "C", "C", "C", "C", "C", "C", "C", "C", "B", "B", "B", "Ta", "Ta", "Ta", "Ta", "Ta", "B", "B", "B", "B", "B", "B", "B", "B", "B", "B", "Ta", "Ta", "Ta", "Ta", "Ta", "B", "B", "B", "B", "B", "B", "B", "B", "B", "B", "Ta", "Ta", "Ta", "Ta", "Ta", "B", "B", "B", "B", "B", "B", "B", "B", "B", "B"], "cartesian_positions_angstrom": [[0.843, 3.492, -12.621], [-1.164, 7.523, -12.618], [1.87, 6.528, -12.617], [-0.153, 0.478, -12.613], [-2.176, 4.488, -12.596], [2.867, 4.504, -11.732], [0.848, 8.51, -11.708], [-0.171, 5.527, -11.712], [-3.174, 6.516, -11.703], [-1.154, 2.494, -11.696], [2.348, 2.982, -10.84], [-0.656, 4.036, -10.834], [-3.688, 4.977, -10.806], [3.358, 6.02, -10.804], [0.36, 7.01, -10.801], [1.35, 4.968, -10.034], [-0.721, 9.028, -9.982], [0.367, 2.05, -9.909], [-1.646, 6.03, -9.906], [-2.671, 2.963, -9.9], [-3.757, 5.228, -9.248], [-1.277, 2.998, -7.999], [1.232, 3.001, -7.993], [-1.243, 7.933, -7.982], [-1.29, 4.696, -7.965], [3.794, 4.561, -7.944], [1.281, 8.0, -7.932], [1.252, 4.644, -7.924], [-3.771, 4.596, -7.904], [2.508, 2.61, -7.184], [-0.015, 2.643, -7.173], [0.015, 7.623, -7.152], [2.528, 4.94, -7.137], [-2.512, 2.62, -7.127], [-0.011, 4.959, -7.123], [-0.012, 9.965, -7.104], [-2.512, 4.947, -7.09], [0.005, 6.295, -6.315], [-0.007, 1.266, -6.328], [-2.522, 6.3, -6.32], [2.528, 6.297, -6.325], [2.517, 3.768, -6.152], [-0.023, 3.787, -6.143], [0.007, 8.799, -6.133], [-2.51, 3.784, -6.118], [-1.259, 1.261, -5.395], [-1.258, 6.312, -5.388], [1.262, 6.292, -5.392], [1.258, 1.272, -5.4], [1.253, 3.772, -5.303], [-1.259, 8.807, -5.301], [1.259, 8.804, -5.276], [-1.262, 3.775, -5.276], [1.259, 5.041, -4.456], [3.776, 5.045, -4.452], [1.252, 2.51, -4.453], [-1.257, 5.053, -4.45], [-3.776, 5.052, -4.451], [-1.261, 7.551, -4.448], [-1.255, 2.504, -4.445], [1.261, 7.536, -4.445], [0.0, 0.0, -3.561], [0.0, 2.518, -3.561], [-2.518, 2.518, -3.561], [-2.518, 5.036, -3.561], [2.518, 2.518, -3.561], [2.518, 5.036, -3.561], [0.0, 5.036, -3.561], [0.0, 7.553, -3.561], [0.0, 1.259, -2.67], [0.0, 3.777, -2.67], [-2.518, 3.777, -2.67], [-2.518, 6.294, -2.67], [2.518, 3.777, -2.67], [2.518, 6.294, -2.67], [0.0, 6.294, -2.67], [0.0, 8.812, -2.67], [-3.777, 3.777, -1.78], [1.259, 1.259, -1.78], [-1.259, 1.259, -1.78], [-1.259, 3.777, -1.78], [-1.259, 6.294, -1.78], [3.777, 3.777, -1.78], [1.259, 3.777, -1.78], [1.259, 6.294, -1.78], [-3.777, 5.036, -0.89], [1.259, 2.518, -0.89], [-1.259, 2.518, -0.89], [-1.259, 5.036, -0.89], [-1.259, 7.553, -0.89], [3.777, 5.036, -0.89], [1.259, 5.036, -0.89], [1.259, 7.553, -0.89], [-2.518, 2.518, 0.0], [-2.518, 5.036, 0.0], [0.0, 0.0, 0.0], [0.0, 2.518, 0.0], [0.0, 5.036, 0.0], [0.0, 7.553, 0.0], [2.518, 2.518, 0.0], [2.518, 5.036, 0.0], [-2.518, 3.777, 0.89], [-2.518, 6.294, 0.89], [0.0, 1.259, 0.89], [0.0, 3.777, 0.89], [0.0, 6.294, 0.89], [0.0, 8.812, 0.89], [2.518, 3.777, 0.89], [2.518, 6.294, 0.89], [-1.259, 1.259, 1.78], [-1.259, 3.777, 1.78], [-3.777, 3.777, 1.78], [1.259, 1.259, 1.78], [1.259, 3.777, 1.78], [1.259, 6.294, 1.78], [-1.259, 6.294, 1.78], [3.777, 3.777, 1.78], [-1.259, 2.518, 2.67], [-1.259, 5.036, 2.67], [-3.777, 5.036, 2.67], [1.259, 2.518, 2.67], [1.259, 5.036, 2.67], [1.259, 7.553, 2.67], [-1.259, 7.553, 2.67], [3.777, 5.036, 2.67], [0.0, 0.0, 3.561], [0.0, 2.518, 3.561], [-2.518, 2.518, 3.561], [-2.518, 5.036, 3.561], [2.518, 2.518, 3.561], [2.518, 5.036, 3.561], [0.0, 5.036, 3.561], [0.0, 7.553, 3.561], [-0.002, 8.813, 4.442], [0.012, 3.775, 4.442], [-2.524, 3.776, 4.445], [0.003, 6.301, 4.446], [2.501, 3.777, 4.452], [0.009, 1.253, 4.451], [2.508, 6.286, 4.454], [-2.524, 6.303, 4.455], [-1.246, 3.768, 5.284], [-1.263, 8.818, 5.297], [-1.254, 6.305, 5.311], [3.785, 6.276, 5.312], [1.247, 6.293, 5.368], [1.252, 1.27, 5.377], [1.25, 8.818, 5.367], [1.243, 3.776, 5.391], [-1.25, 2.513, 6.146], [-1.256, 5.021, 6.141], [-1.256, 7.609, 6.171], [3.768, 4.985, 6.193], [1.266, 7.543, 6.273], [-3.772, 5.061, 6.283], [1.223, 5.05, 6.294], [1.243, 2.512, 6.315], [-2.432, 5.032, 7.079], [-2.425, 2.494, 7.077], [-2.462, 7.59, 7.119], [-0.041, 7.555, 7.127], [2.523, 5.029, 7.13], [4.988, 5.019, 7.16], [-0.1, 5.04, 7.169], [-0.103, 2.508, 7.197], [-2.086, 6.31, 7.893], [2.901, 6.29, 7.919], [-2.238, 3.759, 7.918], [-0.44, 6.323, 7.929], [-0.463, 1.218, 7.984], [2.508, 3.797, 8.025], [-0.387, 3.782, 8.036], [0.067, 8.789, 8.124], [-3.505, 3.547, 9.034], [3.68, 3.968, 9.069], [-2.653, 6.264, 9.304], [1.524, 3.308, 9.988], [-0.437, 7.142, 10.012], [-4.576, 5.371, 10.043], [2.608, 6.282, 10.062], [-1.462, 4.241, 10.074], [1.534, 8.332, 10.792], [3.552, 4.196, 10.813], [0.58, 5.265, 10.898], [-2.477, 6.272, 10.931], [-0.475, 2.275, 10.94], [1.056, 6.793, 11.772], [-1.981, 7.784, 11.797], [0.043, 3.768, 11.808], [4.05, 5.768, 11.808], [-3.016, 4.768, 11.813], [-1.99, 2.768, 12.673], [-0.966, 5.768, 12.696], [1.035, 1.755, 12.705], [0.026, 8.794, 12.661], [2.056, 4.758, 12.673], [4.056, 5.772, 13.59], [0.035, 3.765, 13.598], [-2.994, 4.771, 13.591], [1.043, 6.79, 13.577], [-1.981, 7.789, 13.59], [-0.48, 2.254, 14.486], [0.545, 5.276, 14.482], [-2.482, 6.283, 14.49], [1.539, 8.297, 14.482], [3.557, 4.262, 14.485], [-1.477, 4.269, 15.381], [-0.467, 7.288, 15.378], [1.543, 3.261, 15.384], [-4.5, 5.279, 15.374], [2.55, 6.283, 15.374], [-0.474, 2.252, 16.275], [0.541, 5.279, 16.272], [-2.484, 6.286, 16.276], [1.536, 8.301, 16.273], [3.559, 4.266, 16.274], [0.035, 3.767, 17.164], [1.04, 6.789, 17.177], [-1.981, 7.795, 17.179], [-2.994, 4.777, 17.17], [4.059, 5.771, 17.18]]}, "structure_relaxed_in_r2scan": {"lattice_angstrom": [[5.035, 5.035, 0.0], [-5.035, 5.035, 0.0], [-2.936, -0.796, 30.704]], "species": ["Ta", "Ta", "Ta", "Ta", "Ta", "B", "B", "B", "B", "B", "B", "B", "B", "B", "B", "Ta", "Ta", "Ta", "Ta", "Ta", "C", "C", "C", "C", "C", "C", "C", "C", "C", "C", "C", "C", "C", "C", "C", "C", "C", "C", "C", "C", "C", "C", "C", "C", "C", "C", "C", "C", "C", "C", "C", "C", "C", "C", "C", "C", "C", "C", "C", "C", "C", "C", "C", "C", "C", "C", "C", "C", "C", "C", "C", "C", "C", "C", "C", "C", "C", "C", "C", "C", "C", "C", "C", "C", "C", "C", "C", "C", "C", "C", "C", "C", "C", "C", "C", "C", "C", "C", "C", "C", "C", "C", "C", "C", "C", "C", "C", "C", "C", "C", "C", "C", "C", "C", "C", "C", "C", "C", "C", "C", "C", "C", "C", "C", "C", "C", "C", "C", "C", "C", "C", "C", "C", "C", "C", "C", "C", "C", "C", "C", "C", "C", "C", "C", "C", "C", "C", "C", "C", "C", "C", "C", "C", "C", "C", "C", "C", "C", "C", "C", "C", "C", "C", "C", "C", "C", "C", "C", "C", "C", "C", "C", "C", "B", "B", "B", "Ta", "Ta", "Ta", "Ta", "Ta", "B", "B", "B", "B", "B", "B", "B", "B", "B", "B", "Ta", "Ta", "Ta", "Ta", "Ta", "B", "B", "B", "B", "B", "B", "B", "B", "B", "B", "Ta", "Ta", "Ta", "Ta", "Ta", "B", "B", "B", "B", "B", "B", "B", "B", "B", "B"], "cartesian_positions_angstrom": [[0.901, 3.583, -12.615], [-1.114, 7.619, -12.594], [1.923, 6.622, -12.624], [-0.092, 0.563, -12.641], [-2.127, 4.586, -12.598], [2.919, 4.58, -11.726], [0.899, 8.607, -11.7], [-0.104, 5.619, -11.69], [-3.118, 6.59, -11.693], [-1.097, 2.587, -11.688], [2.368, 3.071, -10.803], [-0.583, 4.151, -10.792], [-3.658, 5.049, -10.796], [3.412, 6.088, -10.797], [0.446, 7.093, -10.772], [1.424, 5.073, -9.964], [-0.68, 9.094, -9.986], [0.397, 2.101, -9.905], [-1.622, 6.114, -9.894], [-2.576, 3.078, -9.888], [-3.684, 5.283, -9.235], [-1.269, 2.976, -7.998], [1.234, 2.984, -7.99], [-1.235, 7.911, -7.995], [-1.286, 4.708, -7.963], [3.784, 4.584, -7.966], [1.303, 7.99, -7.947], [1.241, 4.646, -7.91], [-3.749, 4.621, -7.893], [2.51, 2.602, -7.183], [-0.007, 2.633, -7.153], [0.021, 7.623, -7.162], [2.526, 4.945, -7.139], [-2.501, 2.616, -7.122], [-0.013, 4.966, -7.118], [-0.003, 9.971, -7.12], [-2.505, 4.956, -7.082], [0.01, 6.299, -6.316], [-0.009, 1.264, -6.327], [-2.525, 6.302, -6.316], [2.537, 6.298, -6.323], [2.524, 3.768, -6.161], [-0.015, 3.786, -6.14], [0.004, 8.797, -6.148], [-2.503, 3.781, -6.121], [-1.256, 1.26, -5.389], [-1.256, 6.304, -5.393], [1.271, 6.292, -5.395], [1.254, 1.265, -5.397], [1.262, 3.775, -5.303], [-1.258, 8.801, -5.3], [1.262, 8.806, -5.287], [-1.256, 3.78, -5.278], [1.26, 5.043, -4.455], [3.778, 5.04, -4.455], [1.255, 2.509, -4.455], [-1.258, 5.051, -4.445], [-3.779, 5.046, -4.452], [-1.259, 7.542, -4.45], [-1.257, 2.51, -4.446], [1.259, 7.54, -4.449], [0.0, 0.0, -3.561], [0.0, 2.518, -3.561], [-2.518, 2.518, -3.561], [-2.518, 5.036, -3.561], [2.518, 2.518, -3.561], [2.518, 5.036, -3.561], [0.0, 5.036, -3.561], [0.0, 7.553, -3.561], [0.0, 1.259, -2.67], [0.0, 3.777, -2.67], [-2.518, 3.777, -2.67], [-2.518, 6.294, -2.67], [2.518, 3.777, -2.67], [2.518, 6.294, -2.67], [0.0, 6.294, -2.67], [0.0, 8.812, -2.67], [-3.777, 3.777, -1.78], [1.259, 1.259, -1.78], [-1.259, 1.259, -1.78], [-1.259, 3.777, -1.78], [-1.259, 6.294, -1.78], [3.777, 3.777, -1.78], [1.259, 3.777, -1.78], [1.259, 6.294, -1.78], [-3.777, 5.036, -0.89], [1.259, 2.518, -0.89], [-1.259, 2.518, -0.89], [-1.259, 5.036, -0.89], [-1.259, 7.553, -0.89], [3.777, 5.036, -0.89], [1.259, 5.036, -0.89], [1.259, 7.553, -0.89], [-2.518, 2.518, 0.0], [-2.518, 5.036, 0.0], [0.0, 0.0, 0.0], [0.0, 2.518, 0.0], [0.0, 5.036, 0.0], [0.0, 7.553, 0.0], [2.518, 2.518, 0.0], [2.518, 5.036, 0.0], [-2.518, 3.777, 0.89], [-2.518, 6.294, 0.89], [0.0, 1.259, 0.89], [0.0, 3.777, 0.89], [0.0, 6.294, 0.89], [0.0, 8.812, 0.89], [2.518, 3.777, 0.89], [2.518, 6.294, 0.89], [-1.259, 1.259, 1.78], [-1.259, 3.777, 1.78], [-3.777, 3.777, 1.78], [1.259, 1.259, 1.78], [1.259, 3.777, 1.78], [1.259, 6.294, 1.78], [-1.259, 6.294, 1.78], [3.777, 3.777, 1.78], [-1.259, 2.518, 2.67], [-1.259, 5.036, 2.67], [-3.777, 5.036, 2.67], [1.259, 2.518, 2.67], [1.259, 5.036, 2.67], [1.259, 7.553, 2.67], [-1.259, 7.553, 2.67], [3.777, 5.036, 2.67], [0.0, 0.0, 3.561], [0.0, 2.518, 3.561], [-2.518, 2.518, 3.561], [-2.518, 5.036, 3.561], [2.518, 2.518, 3.561], [2.518, 5.036, 3.561], [0.0, 5.036, 3.561], [0.0, 7.553, 3.561], [0.012, 8.813, 4.443], [0.01, 3.777, 4.444], [-2.52, 3.775, 4.452], [0.005, 6.296, 4.451], [2.508, 3.778, 4.449], [0.005, 1.257, 4.451], [2.517, 6.294, 4.458], [-2.516, 6.294, 4.454], [-1.243, 3.775, 5.306], [-1.254, 8.818, 5.293], [-1.25, 6.295, 5.329], [3.789, 6.29, 5.332], [1.252, 6.299, 5.364], [1.255, 1.259, 5.364], [1.255, 8.811, 5.377], [1.246, 3.78, 5.379], [-1.237, 2.543, 6.179], [-1.251, 4.998, 6.184], [-1.252, 7.606, 6.171], [3.77, 4.99, 6.19], [1.263, 7.537, 6.28], [-3.78, 5.05, 6.277], [1.243, 5.067, 6.273], [1.255, 2.499, 6.28], [-2.467, 5.023, 7.104], [-2.433, 2.511, 7.109], [-2.469, 7.575, 7.098], [-0.058, 7.55, 7.14], [2.53, 5.042, 7.118], [4.984, 5.032, 7.151], [-0.048, 5.029, 7.188], [-0.046, 2.516, 7.196], [-2.098, 6.303, 7.878], [2.918, 6.298, 7.928], [-2.433, 3.754, 7.962], [-0.457, 6.312, 7.948], [-0.42, 1.233, 7.98], [2.484, 3.796, 7.969], [-0.055, 3.777, 8.059], [-0.014, 8.798, 8.122], [-3.607, 3.502, 9.03], [3.598, 4.002, 9.073], [-2.673, 6.325, 9.297], [1.449, 3.322, 9.956], [-0.454, 7.18, 10.018], [-4.62, 5.431, 10.009], [2.521, 6.319, 10.04], [-1.491, 4.276, 9.977], [1.493, 8.407, 10.802], [3.49, 4.213, 10.812], [0.536, 5.299, 10.89], [-2.518, 6.301, 10.927], [-0.546, 2.309, 10.899], [0.996, 6.842, 11.773], [-2.024, 7.809, 11.801], [-0.013, 3.8, 11.759], [4.011, 5.791, 11.772], [-3.042, 4.812, 11.805], [-2.041, 2.801, 12.704], [-1.003, 5.806, 12.706], [0.979, 1.78, 12.699], [-0.004, 8.836, 12.693], [2.01, 4.789, 12.702], [4.008, 5.802, 13.576], [-0.011, 3.797, 13.582], [-3.026, 4.803, 13.583], [0.997, 6.832, 13.575], [-2.035, 7.821, 13.58], [-0.528, 2.286, 14.493], [0.51, 5.31, 14.496], [-2.531, 6.31, 14.509], [1.497, 8.327, 14.513], [3.518, 4.292, 14.497], [-1.51, 4.292, 15.377], [-0.521, 7.301, 15.378], [1.494, 3.299, 15.4], [-4.567, 5.304, 15.368], [2.507, 6.321, 15.384], [-0.516, 2.281, 16.28], [0.489, 5.312, 16.279], [-2.536, 6.307, 16.286], [1.496, 8.327, 16.284], [3.519, 4.293, 16.276], [-0.016, 3.794, 17.19], [0.989, 6.822, 17.204], [-2.019, 7.826, 17.207], [-3.044, 4.812, 17.201], [4.005, 5.806, 17.201]]}}, {"contact_face": "(0001)", "contact_strains_percent": [-2.2, -5.9], "area_angstrom2": 38.0, "formula": "C120B40Ta23", "electron_barrier_eV": 3.88, "hole_barrier_eV": 1.42, "interface_energy_J_per_m2": 3.87, "k_mesh": [6, 4, 1], "largest_force_eV_per_angstrom": 0.278, "relaxation_settled": true, "thickest_mixed_layer_angstrom": 0.0, "contact_atoms": 63, "contact_atoms_over_3.6_angstrom_from_the_semiconductors": 39, "structure_from_the_learned_potential": {"lattice_angstrom": [[-5.035, 0.0, 0.0], [-2.518, -7.553, 0.0], [-0.001, 0.576, 33.758]], "species": ["B", "B", "B", "B", "B", "B", "B", "B", "B", "B", "Ta", "Ta", "Ta", "Ta", "C", "C", "C", "C", "C", "C", "C", "C", "C", "C", "C", "C", "C", "C", "C", "C", "C", "C", "C", "C", "C", "C", "C", "C", "C", "C", "C", "C", "C", "C", "C", "C", "C", "C", "C", "C", "C", "C", "C", "C", "C", "C", "C", "C", "C", "C", "C", "C", "C", "C", "C", "C", "C", "C", "C", "C", "C", "C", "C", "C", "C", "C", "C", "C", "C", "C", "C", "C", "C", "C", "C", "C", "C", "C", "C", "C", "C", "C", "C", "C", "C", "C", "C", "C", "C", "C", "C", "C", "C", "C", "C", "C", "C", "C", "C", "C", "C", "C", "C", "C", "C", "C", "C", "C", "C", "C", "C", "C", "C", "C", "C", "C", "C", "C", "C", "C", "C", "C", "C", "C", "Ta", "Ta", "Ta", "Ta", "B", "B", "B", "B", "B", "B", "B", "B", "B", "B", "Ta", "Ta", "Ta", "Ta", "Ta", "B", "B", "B", "B", "B", "B", "B", "B", "B", "B", "Ta", "Ta", "Ta", "Ta", "Ta", "B", "B", "B", "B", "B", "B", "B", "B", "B", "B", "Ta", "Ta", "Ta", "Ta", "Ta"], "cartesian_positions_angstrom": [[-3.339, -4.967, -11.289], [-1.688, -4.967, -11.288], [-5.892, -3.431, -11.277], [-4.17, -3.43, -11.277], [-0.86, -0.409, -11.275], [-4.166, -0.408, -11.275], [-3.338, -1.905, -11.263], [-1.69, -1.906, -11.264], [-5.876, -6.491, -11.217], [-4.184, -6.493, -11.214], [-5.03, -4.947, -9.713], [-5.034, -1.857, -9.705], [-2.514, -3.442, -9.522], [-2.51, -6.532, -9.483], [-6.348, -5.035, -8.065], [-3.711, -5.039, -8.064], [-1.209, -0.45, -7.951], [-3.809, -0.464, -7.956], [-1.254, -2.08, -7.898], [-3.783, -2.095, -7.895], [-5.029, -5.041, -7.216], [-2.514, -0.098, -7.187], [-2.51, -5.038, -7.177], [-2.515, -2.42, -7.106], [-5.022, -0.109, -7.079], [-5.041, -2.445, -7.071], [-5.026, -6.332, -6.317], [-5.04, -3.765, -6.285], [-2.519, -3.749, -6.262], [-2.506, -6.331, -6.256], [-2.515, -1.244, -6.137], [-5.035, -1.273, -6.102], [-6.28, -6.31, -5.375], [-1.261, -3.776, -5.373], [-3.769, -6.31, -5.378], [-3.782, -3.766, -5.375], [-3.773, -1.257, -5.28], [-1.26, -1.265, -5.275], [-3.78, -5.035, -4.48], [-6.289, -5.039, -4.474], [-3.774, -2.523, -4.436], [-3.781, -7.553, -4.435], [-6.291, -7.552, -4.432], [-1.26, -2.532, -4.434], [-5.036, -5.036, -3.561], [-5.036, -2.518, -3.561], [-2.518, -5.036, -3.561], [-2.518, -2.518, -3.561], [-2.518, 0.0, -3.561], [0.0, 0.0, -3.561], [-5.036, -3.777, -2.67], [-5.036, -1.259, -2.67], [-2.518, -3.777, -2.67], [-2.518, -1.259, -2.67], [-5.036, -6.294, -2.67], [-2.518, -6.294, -2.67], [-3.777, -6.294, -1.78], [-3.777, -3.777, -1.78], [-6.294, -6.294, -1.78], [-6.294, -3.777, -1.78], [-1.259, -1.259, -1.78], [-3.777, -1.259, -1.78], [-3.777, -5.036, -0.89], [-3.777, -2.518, -0.89], [-6.294, -5.036, -0.89], [-1.259, -2.518, -0.89], [-1.259, 0.0, -0.89], [-3.777, 0.0, -0.89], [-2.518, -7.553, 0.0], [-2.518, -5.036, 0.0], [-5.036, -7.553, 0.0], [-5.036, -5.036, 0.0], [-5.036, -2.518, 0.0], [-2.518, -2.518, 0.0], [-2.518, -6.294, 0.89], [-2.518, -3.777, 0.89], [-5.036, -6.294, 0.89], [-5.036, -3.777, 0.89], [-5.036, -1.259, 0.89], [-2.518, -1.259, 0.89], [-3.777, -1.259, 1.78], [-6.294, -6.294, 1.78], [-1.259, -1.259, 1.78], [-3.777, -6.294, 1.78], [-3.777, -3.777, 1.78], [-1.259, -3.777, 1.78], [-6.294, -7.553, 2.67], [-6.294, -5.036, 2.67], [-3.777, -7.553, 2.67], [-3.777, -5.036, 2.67], [-3.777, -2.518, 2.67], [-1.259, -2.518, 2.67], [-2.518, -2.518, 3.561], [-5.036, -7.553, 3.561], [-5.036, -2.518, 3.561], [-2.518, -7.553, 3.561], [-2.518, -5.036, 3.561], [-5.036, -5.036, 3.561], [-2.517, -3.76, 4.436], [-5.036, -3.767, 4.438], [-2.521, -6.31, 4.438], [-5.034, -6.308, 4.444], [-5.038, -1.256, 4.469], [-2.516, -1.258, 4.474], [-1.261, -3.766, 5.318], [-3.775, -3.767, 5.318], [-3.771, -6.309, 5.324], [-6.301, -6.309, 5.322], [-1.254, -1.256, 5.377], [-3.783, -1.256, 5.371], [-6.301, -5.04, 6.158], [-3.774, -5.042, 6.158], [-3.774, -2.524, 6.265], [-1.255, -2.528, 6.266], [-6.299, -7.542, 6.28], [-3.77, -7.538, 6.279], [-5.037, -5.03, 6.983], [-2.518, -5.053, 7.022], [-5.034, -7.516, 7.155], [-2.516, -2.543, 7.154], [-5.034, -2.543, 7.179], [-2.518, -7.526, 7.22], [-5.037, -3.863, 7.96], [-5.038, -6.184, 7.968], [-2.514, -3.875, 7.99], [-2.517, -1.259, 8.074], [-2.52, -6.199, 8.075], [-5.031, -1.266, 8.114], [-6.289, -4.218, 8.786], [-3.78, -4.215, 8.784], [-6.252, -5.848, 8.84], [-3.822, -5.846, 8.841], [-3.713, -1.265, 8.965], [-1.319, -1.269, 8.963], [-5.03, -7.328, 10.389], [-2.51, -2.862, 10.415], [-5.03, -4.453, 10.596], [-5.031, -1.355, 10.613], [-6.703, -7.364, 12.115], [-3.361, -7.365, 12.116], [-1.691, -4.4, 12.156], [-3.338, -4.399, 12.158], [-4.166, -5.895, 12.171], [-5.896, -5.894, 12.172], [-4.172, -2.875, 12.169], [-5.894, -2.875, 12.17], [-1.69, -1.338, 12.183], [-3.34, -1.338, 12.185], [-5.032, -4.379, 13.865], [-2.515, -2.868, 13.893], [-5.033, -1.35, 13.842], [-5.032, -7.395, 13.902], [-2.515, -5.89, 13.885], [-4.192, -2.863, 15.603], [-1.668, -1.355, 15.603], [-6.71, -7.398, 15.604], [-4.188, -5.882, 15.608], [-1.67, -4.376, 15.605], [-5.874, -2.863, 15.602], [-3.362, -1.355, 15.604], [-3.356, -7.397, 15.604], [-5.878, -5.882, 15.608], [-3.36, -4.376, 15.606], [-5.032, -4.375, 17.323], [-2.515, -2.865, 17.326], [-5.033, -1.355, 17.327], [-5.033, -7.397, 17.316], [-2.515, -5.886, 17.334], [-4.192, -2.866, 19.049], [-1.67, -1.352, 19.046], [-6.706, -7.399, 19.043], [-4.192, -5.884, 19.047], [-1.668, -4.374, 19.048], [-5.874, -2.865, 19.049], [-3.36, -1.352, 19.046], [-3.36, -7.398, 19.043], [-5.874, -5.884, 19.047], [-3.363, -4.373, 19.048], [-5.033, -4.382, 20.809], [-2.515, -2.864, 20.759], [-5.033, -1.352, 20.788], [-5.033, -7.393, 20.769], [-2.516, -5.889, 20.751]]}, "structure_relaxed_in_r2scan": {"lattice_angstrom": [[-5.035, 0.0, 0.0], [-2.518, -7.553, 0.0], [-0.017, 0.613, 33.797]], "species": ["B", "B", "B", "B", "B", "B", "B", "B", "B", "B", "Ta", "Ta", "Ta", "Ta", "C", "C", "C", "C", "C", "C", "C", "C", "C", "C", "C", "C", "C", "C", "C", "C", "C", "C", "C", "C", "C", "C", "C", "C", "C", "C", "C", "C", "C", "C", "C", "C", "C", "C", "C", "C", "C", "C", "C", "C", "C", "C", "C", "C", "C", "C", "C", "C", "C", "C", "C", "C", "C", "C", "C", "C", "C", "C", "C", "C", "C", "C", "C", "C", "C", "C", "C", "C", "C", "C", "C", "C", "C", "C", "C", "C", "C", "C", "C", "C", "C", "C", "C", "C", "C", "C", "C", "C", "C", "C", "C", "C", "C", "C", "C", "C", "C", "C", "C", "C", "C", "C", "C", "C", "C", "C", "C", "C", "C", "C", "C", "C", "C", "C", "C", "C", "C", "C", "C", "C", "Ta", "Ta", "Ta", "Ta", "B", "B", "B", "B", "B", "B", "B", "B", "B", "B", "Ta", "Ta", "Ta", "Ta", "Ta", "B", "B", "B", "B", "B", "B", "B", "B", "B", "B", "Ta", "Ta", "Ta", "Ta", "Ta", "B", "B", "B", "B", "B", "B", "B", "B", "B", "B", "Ta", "Ta", "Ta", "Ta", "Ta"], "cartesian_positions_angstrom": [[-3.342, -4.989, -11.291], [-1.679, -4.986, -11.292], [-5.888, -3.454, -11.292], [-4.166, -3.453, -11.287], [-0.857, -0.435, -11.26], [-4.162, -0.436, -11.269], [-3.336, -1.925, -11.258], [-1.686, -1.924, -11.254], [-5.884, -6.511, -11.202], [-4.175, -6.511, -11.198], [-5.025, -4.969, -9.739], [-5.028, -1.93, -9.736], [-2.506, -3.479, -9.582], [-2.518, -6.617, -9.429], [-6.355, -5.036, -8.079], [-3.718, -5.035, -8.076], [-1.219, -0.428, -7.973], [-3.813, -0.431, -7.972], [-1.259, -2.096, -7.923], [-3.779, -2.093, -7.919], [-5.036, -5.035, -7.226], [-2.515, -0.094, -7.188], [-2.52, -5.04, -7.17], [-2.519, -2.416, -7.103], [-5.034, -0.107, -7.08], [-5.037, -2.437, -7.087], [-5.035, -6.324, -6.324], [-5.038, -3.758, -6.294], [-2.52, -3.75, -6.265], [-2.517, -6.329, -6.264], [-2.518, -1.241, -6.144], [-5.036, -1.27, -6.109], [-6.294, -6.308, -5.384], [-1.259, -3.775, -5.374], [-3.776, -6.309, -5.382], [-3.782, -3.778, -5.374], [-3.771, -1.255, -5.281], [-1.265, -1.258, -5.281], [-3.78, -5.043, -4.473], [-6.29, -5.043, -4.475], [-3.776, -2.529, -4.441], [-3.781, -7.546, -4.44], [-6.29, -7.543, -4.439], [-1.26, -2.529, -4.44], [-5.036, -5.036, -3.561], [-5.036, -2.518, -3.561], [-2.518, -5.036, -3.561], [-2.518, -2.518, -3.561], [-2.518, 0.0, -3.561], [0.0, 0.0, -3.561], [-5.036, -3.777, -2.67], [-5.036, -1.259, -2.67], [-2.518, -3.777, -2.67], [-2.518, -1.259, -2.67], [-5.036, -6.294, -2.67], [-2.518, -6.294, -2.67], [-3.777, -6.294, -1.78], [-3.777, -3.777, -1.78], [-6.294, -6.294, -1.78], [-6.294, -3.777, -1.78], [-1.259, -1.259, -1.78], [-3.777, -1.259, -1.78], [-3.777, -5.036, -0.89], [-3.777, -2.518, -0.89], [-6.294, -5.036, -0.89], [-1.259, -2.518, -0.89], [-1.259, 0.0, -0.89], [-3.777, 0.0, -0.89], [-2.518, -7.553, 0.0], [-2.518, -5.036, 0.0], [-5.036, -7.553, 0.0], [-5.036, -5.036, 0.0], [-5.036, -2.518, 0.0], [-2.518, -2.518, 0.0], [-2.518, -6.294, 0.89], [-2.518, -3.777, 0.89], [-5.036, -6.294, 0.89], [-5.036, -3.777, 0.89], [-5.036, -1.259, 0.89], [-2.518, -1.259, 0.89], [-3.777, -1.259, 1.78], [-6.294, -6.294, 1.78], [-1.259, -1.259, 1.78], [-3.777, -6.294, 1.78], [-3.777, -3.777, 1.78], [-1.259, -3.777, 1.78], [-6.294, -7.553, 2.67], [-6.294, -5.036, 2.67], [-3.777, -7.553, 2.67], [-3.777, -5.036, 2.67], [-3.777, -2.518, 2.67], [-1.259, -2.518, 2.67], [-2.518, -2.518, 3.561], [-5.036, -7.553, 3.561], [-5.036, -2.518, 3.561], [-2.518, -7.553, 3.561], [-2.518, -5.036, 3.561], [-5.036, -5.036, 3.561], [-2.513, -3.763, 4.44], [-5.04, -3.767, 4.442], [-2.522, -6.307, 4.44], [-5.037, -6.308, 4.443], [-5.034, -1.259, 4.47], [-2.517, -1.256, 4.473], [-1.26, -3.764, 5.329], [-3.775, -3.768, 5.318], [-3.774, -6.306, 5.323], [-6.301, -6.309, 5.323], [-1.254, -1.246, 5.375], [-3.78, -1.263, 5.376], [-6.301, -5.041, 6.164], [-3.774, -5.04, 6.164], [-3.779, -2.532, 6.266], [-1.259, -2.517, 6.263], [-6.3, -7.544, 6.27], [-3.772, -7.533, 6.278], [-5.037, -5.026, 6.992], [-2.52, -5.048, 7.027], [-5.04, -7.523, 7.148], [-2.518, -2.542, 7.153], [-5.038, -2.539, 7.182], [-2.515, -7.524, 7.219], [-5.038, -3.86, 7.971], [-5.033, -6.191, 7.959], [-2.522, -3.872, 7.987], [-2.519, -1.255, 8.06], [-2.521, -6.198, 8.07], [-5.04, -1.262, 8.117], [-6.298, -4.2, 8.805], [-3.78, -4.196, 8.808], [-6.252, -5.86, 8.846], [-3.818, -5.863, 8.855], [-3.72, -1.258, 8.967], [-1.322, -1.26, 8.966], [-5.037, -7.23, 10.317], [-2.527, -2.816, 10.47], [-5.042, -4.366, 10.62], [-5.045, -1.326, 10.627], [-6.705, -7.338, 12.089], [-3.378, -7.337, 12.084], [-1.698, -4.37, 12.144], [-3.349, -4.371, 12.14], [-4.178, -5.86, 12.146], [-5.908, -5.859, 12.156], [-4.182, -2.841, 12.178], [-5.903, -2.842, 12.174], [-1.693, -1.306, 12.178], [-3.356, -1.309, 12.178], [-5.043, -4.368, 13.855], [-2.529, -2.842, 13.879], [-5.042, -1.311, 13.858], [-5.039, -7.388, 13.881], [-2.527, -5.847, 13.882], [-4.203, -2.84, 15.595], [-1.684, -1.33, 15.607], [-6.718, -7.375, 15.598], [-4.2, -5.861, 15.598], [-1.681, -4.354, 15.608], [-5.885, -2.837, 15.592], [-3.369, -1.329, 15.604], [-3.367, -7.374, 15.601], [-5.884, -5.859, 15.605], [-3.368, -4.35, 15.606], [-5.045, -4.358, 17.342], [-2.526, -2.842, 17.342], [-5.042, -1.325, 17.341], [-5.045, -7.354, 17.338], [-2.524, -5.882, 17.346], [-4.203, -2.845, 19.092], [-1.683, -1.332, 19.077], [-6.721, -7.376, 19.079], [-4.202, -5.862, 19.083], [-1.683, -4.353, 19.08], [-5.884, -2.842, 19.089], [-3.371, -1.329, 19.075], [-3.37, -7.374, 19.085], [-5.886, -5.86, 19.086], [-3.368, -4.352, 19.076], [-5.045, -4.371, 20.826], [-2.523, -2.84, 20.804], [-5.044, -1.314, 20.828], [-5.043, -7.388, 20.801], [-2.53, -5.847, 20.802]]}}], "notes_on_the_results": {"notes": ["the search could add or remove atoms at the chemical potentials given, as if from a reservoir, and the interface energy includes what that gained; had the two crystals been their only source, with pure elements left over, the same cells would give 4.55 J/m², or less if those elements reacted in turn"]}, "run_times": ["structure search with the learned potential PET-MAD, 3 runs (183 to 242 atoms): 1,359 to 1,697 s each on 16 vCPUs (AMD EPYC).", "r²SCAN relaxation in our DFT code, 2 runs (183 to 221 atoms): 414 to 470 s each on 16 vCPUs (AMD EPYC).", "r²SCAN single point in our DFT code (221 atoms): 385 s on 16 vCPUs (AMD EPYC).", "r²SCAN single point in our DFT code (183 atoms): 102 s on 16 vCPUs (AMD EPYC)."]}